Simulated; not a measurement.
{"formula": "Ta6Mo5Sb", "space_group": "Immm", "property": "Mössbauer parameters", "of": {"nucleus": "121Sb"}, "method": {"name": "r²SCAN", "program": "dft", "known_error": "In our tests its isomer shifts missed 16 measured ones by 0.5 mm/s on average, and its quadrupole couplings missed 83 measured ones of various elements, three of them Sb's, by 10% in the median."}, "notes": ["The parameters are for atoms at rest. Velocities are for the γ ray of 37.13 keV. The coupling is eQVzz, for the ground level's tabulated quadrupole moment Q of −543 mb (Stone, IAEA, INDC(NDS)-0833, 2021).", "The isomer shift is against InSb, from the density at the nucleus by a straight line that is fitted to the measured shifts of 16 sites. In our tests that line put InSb itself at +0.47 mm/s, and not at zero. How well it ranks similar crystals hasn't been tested.", "Spin–orbit coupling is left out, which can move the gradients at and beside Ta and Sb. In our tests it moved some heavy elements' by next to nothing, and Bi's in Bi₂Se₃ by over half."], "values": {"sites": {"Sb": {"isomer_shift_mm_per_s": 2.95, "quadrupole_coupling_mm_per_s": -1.94, "Vzz_1e21_V_per_m2": 4.42, "asymmetry": 0.59, "Vzz_axis": "along b"}}}, "structure": {"cell": {"a": 4.586, "b": 6.531, "c": 13.717}, "sites": [["Ta", "4g", 0, 0.232, 0], ["Ta", "8l", 0, 0.256, 0.3284], ["Mo", "2b", 0, 0.5, 0.5], ["Mo", "4i", 0, 0, 0.1686], ["Mo", "4j", 0.5, 0, 0.3389], ["Sb", "2c", 0.5, 0.5, 0]], "relaxed_in": "r²SCAN", "starting_structure": "a calculated one from the Alexandria database"}, "ground_state": {"method": "r²SCAN", "program": "dft", "energy_above_hull_meV_per_atom": 44, "magnetic_order": "none"}, "notes_on_the_results": {"notes": ["By Löwdin's projections, Sb's valence shell holds 1.43 s and 3.53 p electrons, of which the p orbital along the axis of Vzz holds 1.14 electrons, and the two across it 1.19 each on average. These counts move charge from anions to cations, so they compare only between sites with like neighbours, and to about 0.03 electron. In our tests an imbalance of under 0.2 electron followed the gradient poorly. In a few test crystals an s electron was worth about −19 mm/s of shift, and a p electron +1."]}, "run_times": {"this_property": ["r²SCAN single point with electric field gradients, 2 runs (12 atoms): 10 s (960 k-points) and 13 s (480 k-points) on 16 vCPUs.", "r²SCAN single point (12 atoms, 480 k-points): 23 s on 16 vCPUs (Intel Xeon).", "Together these used 12 vCPU-minutes."]}}